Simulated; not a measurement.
{"material": "amorphous In₇₃Si₁₄W₁₃ oxide", "nominal_atomic_percent": {"In": 26.4, "O": 63.83, "Si": 5.06, "W": 4.7}, "how_its_cells_were_made": "The learned potential PET-MAD-S 1.6 cooled 6 melts of about 99 atoms (starting temperature 2800 to 3500 K) at 62 to 76 K/ps, with its pressure corrected to DFT's, to 45% of their starting temperature, and then to 300 K in a few ps. VASP, in r²SCAN+rVV10 without spin, then relaxed each glass's atoms and volume at 0 K. Springs kept the hot anions from pairing. So fast a quench leaves more disorder than a real glass has, and the composition may really crystallise or unmix.", "cell": "Number 5 of 6. One cell's values scatter about the glass's.", "atoms_in_the_cell": {"In": 26, "O": 61, "Si": 5, "W": 4}, "structure": {"method": "A learned potential's quench, last relaxed in r²SCAN+rVV10 by our DFT code.", "cubic_cell_side_angstrom": 10.944, "positions_angstrom": {"In": [[6.29, 3.19, 2.59], [1.66, 7.39, 4.92], [9.93, 0.79, 7.72], [3.15, 7.75, 1.58], [0.27, 6.94, 1.22], [8.15, 5.61, 1.84], [2.94, 4.88, 3.02], [10.52, 7.5, 7.61], [10.31, 10.5, 4.6], [4.59, 8.55, 6.74], [10.3, 3.83, 3.13], [1.35, 1.98, 4.79], [8.25, 1.83, 5.08], [1.94, 10.73, 1.9], [1.84, 10.35, 7.32], [5.36, 3.94, 9.11], [5.5, 6.58, 4.18], [2.82, 4.45, 6.34], [3.84, 0.64, 9.44], [4.56, 1.32, 5.99], [7.08, 10.45, 7.83], [0.55, 9.44, 10.12], [9.23, 7.05, 4.44], [6.19, 9.42, 0.38], [5.56, 6.28, 0.3], [7.21, 1.35, 10.42]], "O": [[7.3, 4.94, 6.65], [1.18, 0.19, 3.69], [9.4, 5.95, 0.14], [5.76, 1.87, 1.0], [8.27, 3.79, 2.91], [3.26, 0.91, 0.82], [9.28, 2.77, 6.87], [2.2, 4.96, 8.31], [0.92, 3.48, 6.46], [5.74, 10.72, 9.77], [6.64, 5.79, 9.05], [7.71, 10.78, 0.97], [0.25, 0.43, 0.52], [10.72, 8.45, 4.84], [6.12, 9.86, 2.61], [4.5, 6.24, 2.32], [4.63, 8.13, 0.17], [1.0, 7.35, 9.21], [9.95, 5.23, 8.1], [9.92, 8.42, 0.12], [3.25, 2.75, 5.19], [4.01, 3.33, 2.04], [10.83, 9.61, 8.09], [5.77, 4.45, 4.42], [2.59, 8.85, 6.13], [1.32, 3.77, 3.61], [2.33, 10.19, 9.37], [2.1, 6.29, 0.27], [6.52, 2.36, 8.79], [7.44, 6.84, 3.42], [0.02, 2.1, 9.17], [3.96, 2.67, 10.2], [7.21, 1.28, 3.31], [10.07, 6.04, 2.72], [7.36, 7.61, 0.29], [4.51, 0.36, 4.18], [3.31, 5.92, 4.93], [5.74, 6.78, 6.35], [0.48, 0.57, 6.23], [6.43, 2.45, 5.87], [0.41, 3.33, 0.97], [6.48, 8.37, 8.0], [4.82, 4.14, 7.03], [3.59, 7.44, 8.37], [1.75, 6.77, 2.88], [4.15, 5.4, 10.03], [0.62, 6.21, 6.31], [9.61, 4.91, 5.08], [10.13, 1.96, 4.2], [8.71, 7.45, 8.88], [3.53, 9.49, 2.63], [8.91, 2.31, 0.28], [8.63, 7.26, 6.47], [8.58, 0.06, 6.2], [3.16, 1.09, 7.53], [5.34, 10.51, 6.83], [1.41, 8.88, 1.04], [6.54, 4.63, 0.96], [8.51, 0.2, 9.11], [8.73, 10.03, 3.36], [5.0, 8.6, 4.59]], "Si": [[7.54, 10.79, 2.6], [4.17, 2.26, 0.83], [4.77, 9.87, 3.6], [8.82, 7.36, 10.5], [6.1, 4.05, 5.99]], "W": [[10.63, 2.07, 10.92], [10.25, 4.3, 6.65], [7.2, 6.7, 7.57], [2.6, 6.34, 9.33]]}}, "density": {"method": "The volume that VASP's r²SCAN+rVV10 gave after the learned potential's quench.", "known_error": "It was 4% from the measured density (root mean square) in 45 oxide glasses and dense films.", "g_per_cm3": 6.13}, "thermal_conductivity": {"method": "Calculated by the harmonic theory of Allen and Feldman, in r²SCAN+rVV10 without spin, by our plane-wave PAW DFT code. That relaxed the cell's atoms again at its volume, to 0.003 eV/Å, and found its force constants by perturbation theory, at 500 eV and Γ. They were interpolated to 4×4×4 wavevectors, with the long-ranged forces of the Born charges. A mode's diffusivity sums its couplings to the others by the heat flux, and we gave that sum's delta function a Gaussian's standard deviation of 1.1 meV, which is four spacings of the lower half of the modes. The modes have Bose–Einstein statistics, and the structure is frozen at every temperature. Anharmonicity, the long free paths of sound waves, any electrons' heat and a film's interfaces are left out.", "known_error": "It usually reads low, and it failed its check on films. For about 55 bulk oxide glasses at room temperature, it gave a median 0.8 of the measured value, and 0.65 to 1.1 for eight in ten. About a quarter of those were measured as diffusivities, which we multiplied by our own heat capacities. For 19 oxide and nitride films the median was 0.8 too, but that range was 0.5 to 1.6, and it predicted the changes between one laboratory's films no better than assuming none. In–Zn and In–Ga–Zn oxides read 0.45 to 0.75, and no oxide of Hf or Zr could be checked. Other temperatures are nearly unchecked, and the cold values can be much lower still, as Si₃N₄'s was at 100 K.", "at_300_k_w_per_m_k": 0.622, "along_x_y_and_z_at_300_k_w_per_m_k": [0.711, 0.556, 0.6], "by_temperature_w_per_m_k": {"100 K": 0.374, "150 K": 0.475, "200 K": 0.542, "250 K": 0.589, "300 K": 0.622, "400 K": 0.663, "500 K": 0.686, "600 K": 0.7}}, "dielectric_response": {"method": "Perturbation theory in r²SCAN+rVV10 by our DFT code, on a shifted 2×2×2 mesh, with the ions' part from the harmonic modes at Γ. One soft mode can dominate that part in a cell.", "known_error": "These weren't themselves checked against measurements. In 356 oxide cells both constants were a median 2% above those of a method in VASP, whose static constant erred by about 25% against measured oxides. That one was 1.6 to 1.8 times too high for five of nine films with much La or Zr, and only 0.4 to 0.6 of the four highest measured constants, those of Nb₂O₅, SrTa₂O₆, LaLuO₃ and a bismuth borate.", "electronic_dielectric_constant": 3.88, "static_dielectric_constant": 12.9, "mean_born_charges_e": {"In": 3.29, "O": -2.01, "Si": 3.31, "W": 5.11}}, "run_times": ["r²SCAN+rVV10 relaxation, perturbation theory with a field and Allen–Feldman sums in our DFT code (96 atoms): 664 s on 16 vCPUs (AMD EPYC)."]}